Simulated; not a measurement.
{"formula": "Ti3Rh2Ir", "space_group": "P4/mmm", "property": "Mössbauer parameters", "of": {"nucleus": "193Ir"}, "method": {"name": "r²SCAN", "program": "dft", "known_error": "These runs use the DFT code's usual PAW data, as the ground state did."}, "notes": ["The hyperfine field rests on the calculated magnetic order, leaves out its orbital and dipolar parts, which can be as large, and isn't given as a value. It has hardly been tested at this nucleus, and may be several times off.", "Spin–orbit coupling is left out, which can move the gradients at and beside Ir. In our tests it moved some heavy elements' by next to nothing, and Bi's in Bi₂Se₃ by over half.", "The gradients are those of the magnetic state, whose order, uneven filling of the orbitals or slight distortion can give a site a gradient or an asymmetry that the structure's symmetry forbids."], "caution": "The crystal's structure or ground state is in some doubt; see the notes after the results.", "values": {"sites": {"Ir": {"isomer_shift_mm_per_s": 1.37, "quadrupole_splitting_mm_per_s": -0.33, "Vzz_1e21_V_per_m2": -2.16, "asymmetry": 0, "Vzz_axis": "along c", "contact_hyperfine_field_T": null}}}, "structure": {"cell": {"a": 2.939, "c": 10.27}, "sites": [["Ti", "1a", 0, 0, 0], ["Ti", "2g", 0, 0, 0.3331], ["Rh", "2h", 0.5, 0.5, 0.1734], ["Ir", "1d", 0.5, 0.5, 0.5]], "relaxed_in": "r²SCAN", "starting_structure": "a calculated one from the Alexandria database"}, "ground_state": {"method": "r²SCAN", "program": "dft", "energy_above_hull_meV_per_atom": 24, "magnetic_order": "antiferromagnetic", "kind_of_order_is_decided_in_this_method": false}, "notes_on_the_results": {"notes": ["The parameters are for atoms at rest. Velocities are for the γ ray of 73 keV. The splitting has the sign of eQVzz, for the ground level's tabulated quadrupole moment Q of +751 mb (Stone, IAEA, INDC(NDS)-0833, 2021).", "At Ir the calculation gives a contact hyperfine field of zero.", "By Löwdin's projections in the DFT code, Ir's d orbitals hold 7.97 electrons, and dxy + dx²−y² − (dxz + dyz)/2 − dz² is −0.07, with z along the axis of Vzz. These counts move charge from anions to cations, so they compare only between sites with like neighbours, and to about 0.03 electron. A positive imbalance makes Vzz more positive, but uneven p orbitals, which aren't counted, often outweigh it.", "The isomer shift is against Ir metal, from the density at the nucleus by a straight line that is fitted to the measured shifts of 7 sites. So few sites make the known error itself unsure, and five of them are complex ions, which we calculated in salts of our own choice.", "The remaining notes are on the crystal's structure and ground state.", "The magnetic order is undecided, since the lowest states are too close to rank with confidence. DFT often gives a metal weak moments that the real one lacks, so this one's may not be real."]}, "run_times": {"this_property": ["r²SCAN single point with electric field gradients (12 atoms, 1,024 k-points, spin-polarised): 7.1 min on 4 vCPUs (Intel Xeon).", "r²SCAN single point with electric field gradients on a coarser k-mesh as a check (12 atoms, 576 k-points, spin-polarised): 86 s on 4 vCPUs (Intel Xeon).", "r²SCAN single point (12 atoms, 576 k-points, spin-polarised): 33 s on 16 vCPUs (AMD EPYC).", "Together these used 43 vCPU-minutes."]}}